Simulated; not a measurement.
{"formula": "Sr3ZnNiO6", "space_group": "R-3c", "property": "band gap", "method": {"name": "HSE06, without phonons or spin–orbit coupling, but for the values that name the coupling", "program": "dft", "known_error": "In our tests on eight compounds of Cr, Fe, Co or Ni without moments, HSE06's gap was always wider than the measured one, by 0.5 to 2.3 eV, about as much as it lay above plain r²SCAN's."}, "notes": ["If this gap lies between the filled and the empty d levels of Ni, HSE06 may overstate it, since in pyrite it sets such levels over 1 eV farther apart than GW does (Zhang and Jiang, 2021, Front. Chem. 9, 747972).", "Coordinates of k are in the reciprocal axes of the conventional cell."], "structure": {"cell": {"a": 9.498, "c": 10.833}, "sites": [["Sr", "18e", 0.3652, 0, 0.25], ["Zn", "6a", 0, 0, 0.25], ["Ni", "6b", 0, 0, 0], ["O", "36f", 0.0196, 0.1675, 0.3926]], "relaxed_in": "r²SCAN+U (U = 2.4 eV on Ni)", "starting_structure": "a guess, made by putting other elements into another crystal's structure, and relaxing or resizing it with learned potentials"}, "values": {"band_gap_eV": 3.15, "gap_type": "indirect", "valence_top_at": "zone-boundary point k = (0.5, 0.5, 0)", "conduction_bottom_at": "Γ", "least_direct_gap_eV": 3.19, "least_direct_gap_at": "zone-boundary point k = (0.5, 0.5, 0)", "band_gap_with_spin_orbit_eV": 3.15}, "ground_state": {"method": "r²SCAN+U", "program": "dft", "energy_above_hull_meV_per_atom": 0, "band_gap_eV": 1.86, "magnetic_order": "none"}, "notes_on_the_results": {"notes": ["Spin–orbit coupling doesn't change the gap in r²SCAN on this structure, and so is taken not to change HSE06's."]}, "run_times": {"this_property": ["HSE06 single point with band energies (22 atoms, 54 k-points, bands at 2 k-points): 42 s on 16 vCPUs (AMD EPYC).", "r²SCAN single point, 2 runs (22 atoms): 13 s (54 k-points) and 20 s (128 k-points) on 4 vCPUs (AMD EPYC).", "r²SCAN single point with band energies, 2 runs (22 atoms, 54 k-points): 8 s (bands at 41 k-points) and 9 s (bands at 42 k-points) on 16 vCPUs (AMD EPYC).", "r²SCAN single point with band energies (22 atoms, 54 k-points, bands at 12 k-points): 14 s on 4 vCPUs (AMD EPYC).", "r²SCAN+SOC single point with band energies (22 atoms, 54 k-points, with a search for the band edges over many further k-points): 18 s on 16 vCPUs (AMD EPYC).", "Together these used 24 vCPU-minutes.", "Of these, the runs added for a hybrid functional (methods run: HSE06) used 11 vCPU-minutes.", "Of these, the runs added for a study of the band edges with spin–orbit coupling (methods run: r²SCAN, r²SCAN+SOC) used 12 vCPU-minutes.", "A calculation may also rest on runs that weren't added for it."]}}